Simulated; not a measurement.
{"formula": "Mg4SnSe6", "space_group": "Cc", "property": "point defect", "of": {"defect": "Se vacancy", "site": ["Se", "4a", 0.1172, 0.2661, 0.2883]}, "method": {"name": "HSE06 supercell at one k-point, with the atoms held where r²SCAN+rVV10 left them after a search in PBEsol, and corrected for its size", "program": "VASP 6.6.1, with our DFT code for the band gap and the permittivities, and pydefect 0.10.1 for the correction", "known_error": "Seven anion vacancies' levels were 0.5 eV from measured ones on average."}, "notes": ["Only the nearest neighbours are listed, so longer bonds may be left out.", "The remaining notes are on the crystal's structure and ground state.", "The gap in r²SCAN+rVV10 is typically 20 to 30% too narrow, by our tests."], "caution": "Some of these results are doubtful; see the notes after them.", "structure": {"cell": {"a": 12.886, "b": 7.339, "c": 13.01, "beta": 108.16}, "sites": [["Mg", "4a", 0, 0.1007, 0], ["Mg", "4a", 0.1253, 0.1031, 0.7897], ["Mg", "4a", 0.152, 0.3814, 0.4848], ["Mg", "4a", 0.3499, 0.1494, 0.1223], ["Sn", "4a", 0.4153, 0.2772, 0.7435], ["Se", "4a", 0.0331, 0.2228, 0.5891], ["Se", "4a", 0.1172, 0.2661, 0.2883], ["Se", "4a", 0.1707, 0.266, 0.9825], ["Se", "4a", 0.3288, 0.0164, 0.8035], ["Se", "4a", 0.345, 0.2156, 0.5418], ["Se", "4a", 0.3928, 0.4018, 0.2919]], "relaxed_in": "r²SCAN+rVV10", "starting_structure": "a calculated one from the Alexandria database"}, "values": {"host_band_gap_eV": 2.68, "stable_charges": [2, 0], "further_charges_may_be_stable": true, "transition_levels": [{"charges": "+2/0", "above_valence_band_eV": 0.72, "below_conduction_band_eV": 1.96}]}, "ground_state": {"method": "r²SCAN+rVV10", "program": "our DFT code", "energy_above_hull_meV_per_atom": 100, "magnetic_order": "none"}, "notes_on_the_results": {"notes": ["Charges from +2 to 0 were calculated, in a supercell of 66 atoms whose images lie 12.8 Å apart. There, at one mean-value k-point, away from Γ, VASP relaxed eleven defect structures with PBEsol, and then, with r²SCAN+rVV10, the best at each charge that the defect held. A relaxation stops, often at its first step in the second functional, once it is predicted to gain under 4 meV more in the first or 8 meV in the second, and that gain is counted. One that runs out of steps may have up to 50 meV left. The size correction (after Kumagai and Oba) uses a static permittivity of 9.3 to 11.1 by axis. Of three sites it is on the one that is lowest at a charge of +2, by 0.15 and 0.66 eV in PBEsol. Its other charges were started only there, and on another site its levels may differ. Of the six sites that Se has, only three were calculated.", "VASP then ran HSE06 on three of the defect's structures and on the perfect cell, with the atoms held. Those are the states that were stable in r²SCAN or might become so, and the hybrid hasn't tested any other charge. The valence-band top is the perfect cell's highest level, moved by r²SCAN's step from its k-point to the true top, and the gap of 2.7 eV is HSE06's by our DFT code. These values leave out spin–orbit coupling, which narrows the ground state's gap by 0.07 eV.", "As the Fermi level rises through the gap, the defect's charge goes from +2 to 0. (+2/0) lies 0.72 eV above the valence-band top and 1.96 eV below the conduction-band bottom. It takes more than one electron at once, but there the charge +1 lies 0.08 eV higher, so near that a negative U isn't shown. No negative state was found to be stable in the gap.", "Counting from the valence-band top, the study from r²SCAN+rVV10's energies, in the same gap, has (+2/0) at 0.65 eV.", "At a charge of +2, one Mg atom nearby moves 1.5 Å away from the site, and then has 4 Se at 2.57 to 2.80 Å. At a charge of 0, one Sn atom nearby moves 1.0 Å towards the site, and then has 3 Se at 2.59 to 2.67 Å and 1 Mg at 3.10 Å.", "No run was made at a negative charge, since the search stops where PBEsol shows no level of the defect's own for more electrons, so such a state isn't ruled out.", "HSE06 often makes so wide a gap too narrow, by a few tenths of an eV or, in the widest, by over 2 eV, so levels may lie further from one edge or both than is given, and one just inside the true gap may be missed."]}, "run_times": {"this_property": ["Our DFT code, r²SCAN single point (22 atoms, 18 k-points): 14 s on 4 vCPUs (AMD EPYC).", "Our DFT code, r²SCAN single point (22 atoms, 64 k-points): 22 s on 16 vCPUs (Intel Xeon).", "Our DFT code, r²SCAN single point with band energies, 4 runs (22 atoms): from 17 s (32 k-points, bands at 4 k-points) to 44 s (18 k-points, bands at 61 k-points) on 16 vCPUs (Intel Xeon), summing to 1.9 min.", "Our DFT code, HSE06 single point with band energies (22 atoms, 18 k-points, bands at 1 k-point): 2.5 min on 32 vCPUs (Intel Xeon).", "Our DFT code, r²SCAN DFPT Γ-point phonons, permittivity and Born charges with their ground state (22 atoms, 30 k-points, further k-points of its own for the field's response): 5.4 min on 16 vCPUs (Intel Xeon).", "pydefect, finite-size charge corrections, 11 runs: 2 to 3 s each on 4 vCPUs, summing to 29 s.", "Its runs, timed or not, include those on the perfect crystal, and the semilocal search for the defect's structures."]}}